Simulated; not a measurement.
{"step": "TiCpCl3* → Ti(cyclo[CCHCHCHCH])Cl3* + H*", "covered_by": "Si*, 12 in the cell, or 8.8 a nm²", "abbreviations": {"Cp": "cyclopentadienyl, C5H5"}, "face": "C54-TiSi₂(111)", "about": "Part of a network of reactions for the thermal atomic layer deposition of TiSi2 on itself. The slab was cut from the crystal at rev-vdW-DF2's lattice (a = 4.805, b = 8.267, c = 8.541 Å), and is 6.9 Å thick, with its lowest 42% of atoms held and Si outermost. In rev-vdW-DF2 it had the lowest surface energy of 26 endings of 9 low-index faces that aren't polar, each in its smallest cell, at chemical potentials midway between those of the film's equilibria with its two neighbouring solids. In rev-vdW-DF2's tests of this slab with Cl, CO and an adatom, a finer k-mesh than the energies' moved an energy of adsorption by up to 0.01 eV (1.1%), a wider cell (where the site was the same) by 0.006 eV (0.5%), and more held layers by 0.04 eV (3.5%), where the percentages are of those energies' mean size. The film is taken to be this form of the crystal, though it may grow in another, or be amorphous.", "method": "Plane-wave PAW DFT in our DFT code. rev-vdW-DF2 made the structures and vibrations, from starts that learned potentials proposed, and r²SCAN+rVV10, optB88-vdW and RPBE are single points on those structures. optB88-vdW is close kin to rev-vdW-DF2, so their agreement shows little. RPBE has no dispersion, so it binds large fragments too weakly, to the slab and to each other. A star marks what is adsorbed. Energies are electronic, with no zero-point energy unless they say so. PET-MAD ran with D3 dispersion. The slab is Ti24Si48, with its lowest 30 atoms held, in a cell of 1.36 nm² by 27.5 Å, with a dipole correction. Its k-mesh is 2×2 shifted for structures and 3×3 for energies, which are extrapolated from a Gaussian smearing of 0.2 eV. Each energy had a search for lower electronic states. rev-vdW-DF2's also tested for a magnet, and the other methods have spin only where it found one. In a bond or a structure the slab's atoms are marked (s) and the layer's (l), and z is from the slab's highest atom under the layer alone. Atoms count as bonded within 1.22 times the sum of their covalent radii plus 0.1 Å, and hollows of different stacking aren't told apart. Wavenumbers are with the slab held still, so by the reduced mass the stretch of a bond to one of its atoms is too low, by up to about half where that atom is much the lighter. The layer is held still too, so the stretch of a heavy atom's bond to one of its light atoms can be several times too low. The layer serves as the surface. Its atoms stay near their places in the lowest arrangement found in which all touch the slab, and none of the slab's moves by over about 1.8 Å. Each energy is taken against that layer alone. Whatever the equation names is added to the whole layer. Whether such a layer would form, or last at a process's temperature, isn't tested here. Each reactant and product is at its lowest found, in a cell of its own with the whole layer.", "the_layer_alone_in_rev-vdW-DF2": {"copies_by_their_bonds": {"Si to 4 Si and 2 Ti": 6, "Si to 2 Si and 1 Ti": 6}, "contacts_of_bonding_length_between_copies": {"Si–Si": 12}, "it_rebuilds_the_face": "It moves atoms of the slab by up to about 1.2 Å."}, "search": "The learned potential PET-MAD began 18 scans and 40 guesses with the bonds half made, and refined the lowest. DFT tried 3 of its lowest paths, and a lower one may exist. Moves between sites are taken to be faster than the step.", "known_errors": ["Against 15 barriers of small molecules on Ru, Rh, Ir and NiAl, derived from measurements (three are those of functionals that match molecular beams, one of them RPBE), the mean absolute error was 0.41 eV (46% of the mean size) in rev-vdW-DF2, 0.50 (55%) in r²SCAN+rVV10, 0.35 (39%) in optB88-vdW and 0.16 (18%) in RPBE. On average rev-vdW-DF2 put the 7 from the gas 0.56 eV (77%) too low, the 5 splittings on the surface 0.29 eV (31%) too low and the 3 recombinations 0.28 eV (22%) too high. In rev-vdW-DF2, 29 differences between them of over 0.2 eV (0.87 on average) were 58% off, and 86% had the right sign. So rev-vdW-DF2 missed our pass mark (0.2 eV and 25%, with differences under 50% off and 85% right in sign). RPBE met it. Trends between faces are barely tested. No measured case had a halogen, a precursor or a large ligand, or was on Mo or a silicide.", "In all 26 whole reactions that were checked against tabulated enthalpies (of metal halides, carbonyls and RuO₄), all four methods put the way from the gaseous precursor to the film too far uphill, by a mean 1.6 to 1.9 eV a molecule (47% to 57% of the mean size). Their spread doesn't show this error, and how it's shared among the steps is unknown.", "That check is of clean faces. Among spectators only two values were checked, water's binding among O on Ru and CO's barrier to burning among O on Rh (with 0.44 of a layer, against the measured 0.5), and the mean absolute error was 0.18 eV (20% of the mean size) in rev-vdW-DF2, 0.33 (37%) in r²SCAN+rVV10, 0.18 (21%) in optB88-vdW and 0.27 (30%) in RPBE. These are too few for a pass.", "A lower arrangement may exist. A fragment that is no step's reactant has seldom had such a start.", "Of 161 random states and tops on covered faces, a search twice as long from another seed found one lower by over 0.1 eV for 29 (18%), by 1.12 eV at most, and only a higher one for 25. It found one for 1 of the 2 that had none.", "In 14 random cases with no spin in the narrower cells, VASP's r²SCAN+rVV10 gave the saddles' heights over their two ends within 0.008 eV of this program's on average (1.0% of their mean size), and 0.04 eV at worst."], "outcome": "On the lowest proposed path DFT found no saddle, and its start relaxed straight to the products. The top is no stationary point: DFT relaxed it with its reacting coordinates held where PET-MAD's path was highest, and with springs on any other bond within the adsorbate that was about to part.", "top_above_the_reactants_eV": {"covered": {"rev-vdW-DF2": 1.04, "r²SCAN+rVV10": 1.03, "optB88-vdW": 1.11, "RPBE": 1.42, "range": "0.39 eV, 34% of their mean size (0.08 eV without RPBE)"}, "clean": {"rev-vdW-DF2": 0.96, "r²SCAN+rVV10": 1.02, "optB88-vdW": 1.05, "RPBE": 1.36}}, "top_above_the_free_molecule_eV": {"covered": {"rev-vdW-DF2": 0.46, "r²SCAN+rVV10": 0.44, "optB88-vdW": 0.38, "RPBE": 1.7, "range": "1.32 eV, 177% of their mean size (0.08 eV without RPBE)", "signs": "agree"}, "clean": {"rev-vdW-DF2": 0.36, "r²SCAN+rVV10": 0.43, "optB88-vdW": 0.33, "RPBE": 1.73}}, "rates": {"about": "By transition-state theory, at kT/h over the highest in free energy of the top and the two sides, with no tunnelling, diffusion or count of equivalent paths. Where two fragments meet, a constant is per site, and is to be multiplied by both coverages. The adsorbate's atoms vibrate harmonically on a rigid slab, with imaginary modes and those under 50 cm⁻¹ raised to that, which understates the entropy of what is loosely bound. They leave out the layer's own vibrations and the entropy of its arrangements. The products apart have no energy here, so no rise to them is counted.", "°C": [200, 300, 400], "forward": {"rev-vdW-DF2_zero_point_change_to_the_top_eV": -0.19, "rev-vdW-DF2_prefactor_over_the_top_at_300_°C_per_s": "8.8e+11", "log10_rate_constant_per_s": {"rev-vdW-DF2": [2.8, 4.4, 5.6], "r²SCAN+rVV10": [2.9, 4.5, 5.7], "optB88-vdW": [2.1, 3.9, 5.1], "RPBE": [-1.2, 1.1, 2.8], "range": [4.1, 3.4, 2.9], "range_without_RPBE": [0.8, 0.6, 0.6]}}, "from_the_gas": {"about": "Of an ideal gas that is trapped at every collision, and then either leaves or takes this step, on 15 sites a nm².", "collisions_per_site_and_s_at_10_Pa": [5500.0, 5000.0, 4600.0], "log10_chance_per_collision": {"rev-vdW-DF2": [-8.8, -8.0, -7.5], "r²SCAN+rVV10": [-8.6, -7.9, -7.4], "optB88-vdW": [-8.0, -7.4, -6.9], "RPBE": [-22.0, -19.0, -16.8], "range": [14.0, 11.6, 9.9], "range_without_RPBE": [0.8, 0.6, 0.6]}}}, "in_rev-vdW-DF2": {"apart": {"TiCpCl3*": "no bond to the slab", "H*": "H to 1 Si"}, "along_the_path": {"top": {"eV_against_the_top_on_the_structures_mesh": 0.0, "parting_C4–H5_Å": 1.28, "bonded": "C to 1 Si; H to 1 Si"}, "after": {"eV_against_the_top_on_the_structures_mesh": -0.98, "parting_C4–H5_Å": 2.7, "bonded": "C to 1 Si; H to 1 Si"}}, "at_the_top": {"bonds_to_the_slab_Å": {"C4–Si(l)": [1.92], "H5–Si(l)": [1.87]}, "own_bonds_Å": {"Ti1–C2": 2.42, "Ti1–C4": 2.58, "C2–C4": 1.47, "C4–H5": 1.28, "Ti1–C6": 2.37, "C4–C6": 1.47, "Ti1–C8": 2.34, "C6–C8": 1.41, "Ti1–C10": 2.37, "C2–C10": 1.41, "C8–C10": 1.43, "Ti1–Cl12": 2.25, "Ti1–Cl13": 2.22, "Ti1–Cl14": 2.23}, "bader_charge_e": -0.78, "bader_charges_e": {"Ti1": 1.81, "C2": -0.14, "C4": -0.71, "C6": -0.14, "C8": -0.13, "C10": -0.11, "Cl12": -0.57, "Cl13": -0.53, "Cl14": -0.56}, "work_function_eV": {"the_layer_alone": 5.03, "with_it": 4.93}, "wavenumbers_cm-1": "245i 22 40 44 49 76 107 118 130 145 171 206 255 270 308 329 404 409 433 572 645 776 803 823 854 867 895 913 1003 1040 1048 1067 1107 1143 1262 1365 1396 1415 3117 3122 3136 3155", "structure_Å": "Ti1 0.00 0.00 4.40; C2 -0.58 -2.22 3.64; H3 0.19 -2.97 3.45; C4 -1.21 -1.40 2.60; H5 -2.04 -2.11 1.92; C6 -2.07 -0.47 3.36; H7 -2.66 0.33 2.91; C8 -2.14 -0.91 4.70; H9 -2.74 -0.45 5.48; C10 -1.21 -1.98 4.87; H11 -1.00 -2.48 5.81; Cl12 2.00 -0.38 3.45; Cl13 0.43 0.10 6.58; Cl14 -0.45 2.12 3.86; Si(l) -0.36 -1.01 0.93; Si(l) -2.65 -2.84 0.31"}}, "notes": ["TiCpCl3* is taken as it lands from the gas, with no full bond from its Ti to the slab. A form with one may be much lower, and may be the one in which it lands on another face.", "In RPBE the reactant lies above the free molecule at this structure, so barriers and rates from that state mean little there."], "notes_on_the_results": {"doubts": ["Another path has a saddle in rev-vdW-DF2, at +0.31 eV from this top."]}, "run_times": ["a search for a fragment's layers with the learned potential PET-MAD (102 atoms): 2,171 s on 16 vCPUs (AMD EPYC).", "anneals by molecular dynamics, and relaxations with a learned potential, and not DFT (84 atoms): 143 s on one shared H100.", "relaxations with a learned potential, and not DFT (84 atoms): 1 s on one shared H100.", "rev-vdW-DF2 relaxation of a slab in our DFT code, 3 runs (84 atoms): 62 to 75 s each on 16 vCPUs (AMD EPYC).", "rev-vdW-DF2 single point on a slab in our DFT code, with a search for lower electronic states, 4 runs (84 to 98 atoms): 19 to 460 s each on 16 vCPUs (AMD EPYC, Intel Xeon).", "a search for a fragment's poses with the learned potential PET-MAD (98 atoms): 1,644 s on 16 vCPUs (Intel Xeon).", "a search for a step's saddles with the learned potential PET-MAD (98 atoms): 921 s on 16 vCPUs (AMD EPYC).", "rev-vdW-DF2 search for a saddle and its ends in our DFT code, with the learned potential PET-MAD choosing the steps (98 atoms): 2,146 s on 16 vCPUs (Intel Xeon).", "r²SCAN+rVV10 single point on a slab in our DFT code, with a search for lower electronic states, 2 runs (84 to 98 atoms): 252 to 444 s each on 16 vCPUs (Intel Xeon).", "optB88-vdW single point on a slab in our DFT code, with a search for lower electronic states, 2 runs (84 to 98 atoms): 48 to 76 s each on 16 vCPUs (AMD EPYC).", "RPBE single point on a slab in our DFT code, with a search for lower electronic states, 2 runs (84 to 98 atoms): 47 to 69 s each on 16 vCPUs (Intel Xeon).", "rev-vdW-DF2 force constants of an adsorbate by finite differences in our DFT code, 3 runs (98 atoms): 384 to 1,077 s each on 16 vCPUs (Intel Xeon)."]}